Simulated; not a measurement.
{"material": "Fm-3m Pb(111) on P4/mmm TiAlN₂(001) [rock salt (100)]", "family": "joints between two conductors", "design": {"substrate": "TiAlN2", "film": "Pb", "fit": 1}, "method": "One abrupt interface between two stoichiometric slabs in vacuum, at 0 K, with the film strained to the substrate. Indices are on the axes of each space group's standard setting. Each crystal was relaxed beforehand in r²SCAN+rVV10 in VASP. The learned potential PET-MAD ranked its faces and endings, and with D3 chose the arrangement, and but for magnetic metals and some other magnets set the film's thinning and inner displacements and each slab's far face, which DFT holds as they are. r²SCAN+rVV10 in our DFT code (PAW, 480 eV, dipole correction) relaxed up to 6 Å on each side of the interface, and the same atoms of each slab alone, for up to three pairs of endings. The values are those of the pair with the highest work of separation less the cost of its two cuts, which is the potential's less what the bare slabs gain in DFT.", "check_against_measurements": {"summary": "The works were compared with published values for 30 pairs. The 6 pairs of solid elements, whose values rest on estimated surface energies, were 0.27 J/m² off (root mean square), but the 24 of a metal on a carbide, nitride or boride, mostly measured as liquid drops and then raised by 28% (the median by which the solid metals' calculated surface energies exceed their liquids' measured surface tensions), were 1.3 J/m² too high on average, and their differences hardly beat predicting none (1.15 against 1.26 J/m²). The work functions of 41 faces, nearly all of elements, were 0.31 eV off, and 0.11 eV too low on average. Works between other compounds, and the distance, are unchecked. About a fifth of the library was added after this comparison: most of its magnets, ordered alloys and semimetals, every crystal of over 24 atoms, and those with Pr, Nd or a noble gas.", "properties": {"work of separation": {"bar": "missed, with an error in a change of 1.18 J/m², against a bar of 0.45 and 1.44 for predicting no change", "least_change_taken_as_resolved": "1.45 J/m²"}, "contact potential": {"bar": "missed, with an error in a change of 0.41 eV, against a bar of 0.30 and 0.82 for predicting no change", "least_change_taken_as_resolved": "0.45 eV"}}}, "warnings": ["Under this face, TiAlN₂'s ordered cell has planes with unlike shares of Al and Ti, where a random alloy's are alike. So its bare levels and the values belong to this ordering and ending, and needn't be the alloy's.", "TiAlN₂ is a small ordered cell, which stands for a crystal whose mixed atoms are usually disordered.", "Nothing tests how far the two crystals would react in time, or whether this interface could be grown. Other faces, endings or oxygen contents can give very different values."], "substrate": {"formula": "TiAlN2", "space_group": "P4/mmm", "lattice_lengths_A": [2.923, 2.923, 4.207], "face": "(001)", "cells_in_the_ending": 1, "outer_planes_before_relaxing": "TiN, AlN at 2.1 Å", "on_the_relaxed_bare_face": "each element's outermost atom lies at a depth of 0.0 Å for N, 0.0 Å for Ti and 2.1 Å for Al", "bare_work_function_eV": 1.67}, "film": {"formula": "Pb", "space_group": "Fm-3m", "lattice_lengths_A": [4.963, 4.963, 4.963], "face": "(111)", "cells_in_the_ending": 1, "outer_planes_before_relaxing": "Pb, Pb at 2.9 Å", "note": "The lattice lengths are the unstrained crystal's, and the bare levels the strained film's.", "bare_work_function_eV": 3.86}, "fit": "5 cells of Pb(111) on 6 of TiAlN₂(001), with [1-21] along [100], in 51.3 Å² and 97 atoms; the film is strained by +0.0% and −3.8% in the plane and +2.4% along its normal", "values": {"work_of_separation_J_per_m2": 1.23, "shortest_distance_across_A": 2.92, "contact_potential_eV": 2.18}, "standard_errors": {}, "definitions": {"work_of_separation_J_per_m2": "The energy to part the interface into two relaxed slabs, with the film still strained.", "shortest_distance_across_A": "The shortest distance between an atom of the substrate and one of the film.", "contact_potential_eV": "The film's work function less the substrate's, on the bare faces that join."}, "search": ["the learned potential PET-MAD, with D3's dispersion, relaxed 32 placings of 2 pairs of endings, and has a work of separation of 1.19 J/m² for this one", "TiAlN₂ ends, before relaxing and in one cell of its face, in TiN, AlN at 2.1 Å", "TiAlN₂'s indices are on its ordered cell's axes, and its (001) is the (100) face of its parent rock salt"], "other_endings": ["in the same DFT with TiAlN₂ ending in AlN, TiN at 2.1 Å, which ranks 0.51 J/m² behind: contact potential +1.26 eV and work of separation 0.71 J/m², with a bare work function of 2.60 eV for TiAlN₂ and Pb–Al nearest across (its joined cell's furthest atom, of Pb, moved 0.30 Å)"], "bonding": "shortest distance across 2.92 Å (Pb–N, the film's atom first); contacts within 1.17 times their covalent radii and 0.7 Å of both atoms' shortest: Pb–Ti 23.4 per nm² at 3.16–3.53 Å", "structure": {"cell_A": [[-5.847, 0.0, 0.0], [-2.923, -8.77, 0.0], [0.0, 0.0, 38.4]], "symbols": "Al N Ti N Al N Ti N Al N Ti N Al N Ti N Al N Ti N Al N Ti N Al N Ti N Al N Ti N Al N Ti N Al N Ti N Al N Ti N Al N Ti N Al N Ti N Al N Ti N Al N Ti N Al N Ti N Al N Ti N Al N Ti N Pb Pb Pb Pb Pb Pb Pb Pb Pb Pb Pb Pb Pb Pb Pb Pb Pb Pb Pb Pb Pb Pb Pb Pb Pb", "substrate_atoms": 72, "positions_from_the_learned_potential_A": [[-5.85, -5.84, 6.78], [-4.39, -4.38, 6.69], [-4.39, -4.39, 8.85], [-5.85, -5.85, 8.86], [-5.85, -5.85, 10.93], [-4.39, -4.39, 10.93], [-4.38, -4.39, 13.02], [-5.85, -5.85, 13.0], [-5.84, -5.85, 15.11], [-4.38, -4.39, 15.08], [-4.39, -4.39, 17.21], [-5.84, -5.86, 17.07], [-5.85, -2.92, 6.78], [-4.39, -1.46, 6.69], [-4.39, -1.46, 8.85], [-5.85, -2.92, 8.86], [-5.85, -2.92, 10.93], [-4.39, -1.46, 10.93], [-4.38, -1.46, 13.02], [-5.85, -2.92, 13.0], [-5.84, -2.93, 15.1], [-4.38, -1.46, 15.08], [-4.39, -1.47, 17.21], [-5.85, -2.94, 17.06], [-2.92, -5.84, 6.78], [-1.47, -4.38, 6.69], [-1.46, -4.39, 8.85], [-2.92, -5.85, 8.86], [-2.92, -5.85, 10.93], [-1.46, -4.39, 10.93], [-7.31, -4.39, 13.02], [-2.92, -5.85, 13.0], [-2.92, -5.84, 15.1], [-7.31, -4.39, 15.08], [-7.31, -4.39, 17.21], [-2.92, -5.84, 17.07], [-2.92, -2.92, 6.78], [-1.47, -1.46, 6.69], [-1.46, -1.46, 8.85], [-2.92, -2.92, 8.86], [-2.92, -2.92, 10.93], [-1.46, -1.46, 10.93], [-1.46, -1.46, 13.02], [-2.92, -2.92, 13.0], [-2.92, -2.92, 15.1], [-1.46, -1.46, 15.08], [-1.45, -1.46, 17.21], [-2.92, -2.91, 17.08], [-5.85, -8.77, 6.78], [-4.39, -7.31, 6.69], [-4.39, -7.31, 8.85], [-2.92, -0.0, 8.86], [-2.92, 0.0, 10.93], [-4.39, -7.31, 10.93], [-4.38, -7.31, 13.02], [-2.92, -0.0, 13.0], [-5.84, -8.77, 15.11], [-4.39, -7.31, 15.08], [-4.38, -7.31, 17.21], [-2.92, -0.0, 17.09], [-2.92, -8.77, 6.78], [-7.31, -7.31, 6.69], [-7.31, -7.31, 8.85], [-0.0, -0.0, 8.86], [0.0, 0.0, 10.93], [-7.31, -7.31, 10.93], [-7.31, -7.31, 13.02], [-5.85, -0.0, 13.0], [-8.77, -8.77, 15.1], [-7.31, -7.31, 15.08], [-7.31, -7.31, 17.21], [-8.77, -8.77, 17.06], [-3.02, -8.7, 31.71], [-6.89, -8.7, 28.88], [-4.9, -1.68, 25.89], [-8.67, -8.69, 22.93], [-5.88, -8.72, 19.92], [-3.02, -1.68, 31.71], [-1.05, -1.68, 28.88], [-1.97, -3.44, 25.89], [-2.83, -1.67, 23.03], [-5.88, -1.69, 20.08], [-3.02, -5.19, 31.71], [-6.89, -5.19, 28.88], [-7.82, -6.95, 25.89], [-2.83, -5.17, 22.96], [-5.88, -5.23, 19.99], [-5.94, -3.44, 31.71], [-3.97, -3.44, 28.88], [-4.9, -5.19, 25.89], [-5.75, -3.44, 22.94], [-2.96, -3.42, 19.97], [-5.94, -6.95, 31.71], [-3.97, -6.94, 28.88], [-4.9, -8.7, 25.89], [-5.75, -6.94, 23.02], [-2.96, -6.95, 20.07]], "relaxed_positions_A": [[-5.85, -5.84, 6.78], [-4.39, -4.38, 6.69], [-4.39, -4.39, 8.85], [-5.85, -5.85, 8.86], [-5.85, -5.85, 10.93], [-4.39, -4.39, 10.93], [-4.38, -4.39, 13.04], [-5.85, -5.85, 13.01], [-5.85, -5.85, 15.15], [-4.38, -4.38, 15.12], [-4.39, -4.39, 17.29], [-5.84, -5.86, 17.11], [-5.85, -2.92, 6.78], [-4.39, -1.46, 6.69], [-4.39, -1.46, 8.85], [-5.85, -2.92, 8.86], [-5.85, -2.92, 10.93], [-4.39, -1.46, 10.93], [-4.38, -1.46, 13.04], [-5.85, -2.92, 13.01], [-5.85, -2.93, 15.15], [-4.39, -1.46, 15.12], [-4.39, -1.46, 17.28], [-5.84, -2.94, 17.11], [-2.92, -5.84, 6.78], [-1.47, -4.38, 6.69], [-1.46, -4.39, 8.85], [-2.92, -5.85, 8.86], [-2.92, -5.85, 10.93], [-1.46, -4.39, 10.93], [-7.31, -4.38, 13.04], [-2.92, -5.85, 13.01], [-2.92, -5.84, 15.15], [-7.31, -4.39, 15.11], [-7.31, -4.38, 17.29], [-2.92, -5.83, 17.11], [-2.92, -2.92, 6.78], [-1.47, -1.46, 6.69], [-1.46, -1.46, 8.85], [-2.92, -2.92, 8.86], [-2.92, -2.92, 10.93], [-1.46, -1.46, 10.93], [-1.46, -1.46, 13.04], [-2.92, -2.92, 13.01], [-2.92, -2.92, 15.15], [-1.46, -1.46, 15.11], [-1.45, -1.46, 17.27], [-2.92, -2.91, 17.12], [-5.85, -8.77, 6.78], [-4.39, -7.31, 6.69], [-4.39, -7.31, 8.85], [-2.92, -0.0, 8.86], [-2.92, 0.0, 10.93], [-4.39, -7.31, 10.93], [-4.39, -7.31, 13.04], [-2.92, -0.0, 13.01], [-5.85, -8.77, 15.15], [-4.38, -7.31, 15.11], [-4.38, -7.31, 17.28], [-2.92, -0.0, 17.13], [-2.92, -8.77, 6.78], [-7.31, -7.31, 6.69], [-7.31, -7.31, 8.85], [-0.0, -0.0, 8.86], [0.0, 0.0, 10.93], [-7.31, -7.31, 10.93], [-7.31, -7.31, 13.04], [-5.85, 0.0, 13.01], [-8.77, -8.77, 15.15], [-7.31, -7.31, 15.11], [-7.32, -7.31, 17.28], [-8.77, -8.77, 17.11], [-3.16, -8.67, 31.74], [-7.03, -8.67, 28.91], [-5.04, -1.65, 25.93], [-8.7, -8.72, 22.88], [-5.91, -8.69, 20.05], [-3.16, -1.66, 31.74], [-1.19, -1.65, 28.91], [-2.11, -3.41, 25.93], [-2.86, -1.7, 23.09], [-5.92, -1.7, 20.11], [-3.16, -5.16, 31.74], [-7.03, -5.16, 28.91], [-7.96, -6.92, 25.93], [-2.85, -5.22, 22.99], [-5.92, -5.24, 20.07], [-6.08, -3.41, 31.74], [-4.11, -3.41, 28.91], [-5.04, -5.16, 25.93], [-5.78, -3.45, 22.93], [-2.98, -3.37, 20.07], [-6.08, -6.92, 31.74], [-4.11, -6.92, 28.91], [-5.04, -8.67, 25.93], [-5.79, -6.95, 23.06], [-2.99, -6.89, 20.11]], "largest_force_eV_per_A": 0.013}, "run_times": ["structure search with the learned potential PET-MAD and D3 (97 atoms): 108 s on 16 vCPUs (AMD EPYC).", "r²SCAN+rVV10 relaxation of a slab in our DFT code, 5 runs (25 to 97 atoms): 61 to 264 s each on 16 vCPUs (Intel Xeon).", "r²SCAN+rVV10 single point of a slab in our DFT code, 5 runs (25 to 97 atoms): 60 to 284 s each on 16 vCPUs (Intel Xeon)."]}